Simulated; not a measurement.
{"film": "amorphous In–Ga oxide (In:Ga = 1:1)", "defect": "an oxygen vacancy", "method": "Plane-wave PAW DFT in VASP 6.6.1, with the potentials In_d, Ga_d_GW, Zn, O and H, at 450 eV, in a periodic amorphous cell of about 72 metal atoms, made self-consistent at the one k-point (¼, ¼, ¼). Each run begins with a rough one in PBEsol, which in a charged cell gives a BRMIX warning, as it starts from neutral atoms. Every run is a single point at a structure that r²SCAN relaxed in our DFT code, in a cell that a learned potential had quenched. A defect's structure is a minimum from a search about one site. It needn't be the lowest there, nor its charge the stable one. The cell has one defect for about 100 O, and a uniform background cancels any charge. Its O are matched to the perfect film's by the least movement, which also names any vacant site, and a distance from the defect is from the nearest of that site and its H. r²SCAN and LAK are meta-GGAs, and HSE06 is a screened hybrid. A shift is a core electron's binding energy, as XPS sees it, less its element's mean in the perfect cell. An initial-state shift has no hole, and is that of the depth of r²SCAN's 1s level, for the metals too. A shift with the hole comes from the cost in total energy of taking an electron from one atom's O 1s, In 3d, Ga 2p or Zn 2p shell and out of the cell, while the valence electrons relax, without spin, and the atoms and the other core electrons are held. That cost less the 1s level's depth is set against its mean over eight O, or two atoms of that metal, drawn at random from the perfect cell, and the difference is added to the initial-state shift. A defect's cell is aligned with the perfect one on the levels of the half of the atoms that lie furthest from the defect. The atoms described are any hydroxyl's O, the nearest metal to any H on metal and, where electrons are trapped, the nearby metal or pair of metals whose spheres gain most s electrons in r²SCAN. Beside an H, those must also match the metals that hold the electrons in our DFT code. If that leaves no O or no metal, the most changed one is added, which is that within 4 Å whose 1s level the defect moves most, up or down. In, Ga and Zn count as bonded to O within 2.65, 2.35 and 2.5 Å, and to H within 2.45, 2.2 and 2.25, and H to O within 1.3.", "film's_making": "The film is modelled by 8 cubic, periodic and stoichiometric cells of 180 atoms, with no surface and no hydrogen of their own. A learned potential cooled each from a melt, at 10 K/ps from 1,900 to 700 K, at no pressure. r²SCAN relaxed the cells to zero pressure, though a cube keeps a shear stress of about 1 GPa, and aged them: it put a vacancy (neutral, and +2) or a proton at each O, or a hydride beside each metal atom, relaxed, undid that and relaxed again, and kept any form that was over 0.04 eV lower with no O–O or metal–metal bond. A wider search can still find lower ones. A sputtered or ALD film isn't made so, and its structure may differ.", "known_errors": "An initial-state shift can have the wrong sign beside a defect: in our first 450 or so defects, r²SCAN's hole added 0.4 to 1.0 eV at a hydroxyl, and took 0.3 to 1.0 eV from a metal with trapped electrons, 0.2 ± 0.1 from a hydride's metal and 0.1 ± 0.2 from an O beside a vacancy. Beside a charged defect that was alone, with no free carriers, the shifts would be roughly 0.2 eV higher for each positive charge and lower for each negative one, which can be 100% of them, and that isn't added. The few drawn atoms leave the zero of the shifts with a hole unsure by about 0.04 eV, or 8% of a shift of 0.5 eV. In five defects' cells, a cutoff of 600 eV or four k-points moved r²SCAN's shifts by at most 0.01 eV, or 2% of their mean size. Between gases, such shifts were within about 5% of those of PySCF with all electrons, though each metal had only two or three gases. No larger cell was tried, and no second code has repeated a film.", "lab_check": "Against hydroxyls' measured O 1s shifts in eight crystalline hydroxides and oxyhydroxides, r²SCAN's were 14% (0.16 eV) off on average, mostly too small, which passes our bar of 25%. LAK's and HSE06's were 12% off. In amorphous InGaZnO₄, ZnGa₂O₄ and ZnAl₂O₄, seven separations of O 1s from a metal's line, less the same in that metal's own oxide, were 92% (0.23 eV) off in r²SCAN, which misses that bar, though the sources themselves scatter by 0.1 to 0.3 eV. The shifts of metal–metal bonds in GaSe and InSe had the right sign and were 33% too small, but are too few for a test. No shift at a vacancy or a hydride was checked.", "series": "XPS shifts: oxygen vacancies in amorphous In–Ga oxide (In:Ga = 1:1)", "cell": {"name": "cell 1, site 78", "atoms_with_no_defect": "In36 Ga36 O108", "side_Å": 13.14, "film's_density_g/cm³": 6.02}, "charge": "+2", "metals_about_the_vacant_site_in_the_perfect_film": "InGa2", "atoms_within_4_Å_of_the_defect_or_described_below,_by_their_numbers_in_this_cell,_xyz_in_Å": "the vacant site: 0.00 0.00 0.00; O 163: -0.79 1.28 -0.46; In 33: 1.40 -1.51 -0.11; O 128: 1.63 0.06 1.26; Ga 49: -0.04 0.64 2.10; Ga 69: 0.61 1.54 -1.58; O 113: 1.67 0.00 -1.86; Ga 57: -2.49 0.58 -0.87; O 104: -0.25 -2.67 -0.44; O 145: -0.20 -1.24 2.55; O 178: -1.90 0.94 2.05; O 83: 0.20 2.54 1.67; O 80: -2.95 -0.74 0.30; Ga 62: -1.32 2.82 0.65; O 106: 1.98 2.44 -0.74; O 84: -2.22 -0.11 -2.50; In 5: -2.46 -2.64 -0.56; In 22: 1.82 -1.26 3.05; In 34: 3.60 0.98 -1.19; Ga 36: -3.33 -0.26 2.10; O 170: 0.22 2.25 -3.24; O 159: 3.36 -1.97 -0.73", "about_this_form": ["The film doesn't go back once this defect is undone, so its changes include a lasting rearrangement."], "atoms": [{"line": "O 1s of atom 113", "is": "the most changed O within 4 Å", "neighbours_(and_how_many_O_each_metal_has)": "Ga at 1.90 Å (4 O), Ga at 1.96 Å (4 O), In at 2.27 Å (5 O), In at 2.32 Å (5 O)", "from_the_defect_Å": 2.5, "in_the_perfect_film": "Ga at 1.84 Å (4 O), Ga at 1.85 Å (4 O), In at 2.12 Å (6 O)", "moved_from_there_Å": 0.35, "initial-state_shift_in_r²SCAN_eV": 0.88, "of_which_the_change_from_the_perfect_film_eV": 0.92, "shift_with_the_hole_eV": {"r²SCAN": 0.84, "LAK": 0.87, "HSE06": 0.87}}, {"line": "Ga 2p of atom 36", "is": "the most changed metal within 4 Å", "neighbours": "O at 1.87, 1.90, 1.91, 1.93 and 2.29 Å; nearest metal Ga at 3.10 Å", "from_the_defect_Å": 3.94, "in_the_perfect_film": "O at 1.88, 1.92, 1.92, 2.05 and 2.13 Å; nearest metal In at 3.19 Å", "moved_from_there_Å": 0.3, "initial-state_shift_in_r²SCAN_eV": 0.0, "of_which_the_change_from_the_perfect_film_eV": -0.39, "shift_with_the_hole_eV": {"r²SCAN": -0.06, "LAK": -0.03, "HSE06": -0.05}}], "other_atoms_within_4_Å": {"columns": "the atom (and its neighbours), its distance from the defect in Å, its initial-state shift in r²SCAN, and the change in that from the perfect film, in eV", "rows": ["O 163 (Ga3, was In2Ga2) 1.57 0.39 -0.36", "In 33 (5 O, was 6 O) 2.06 0.73 0.23", "O 128 (In2Ga, was In3Ga) 2.06 0.07 0.51", "Ga 49 (5 O, was 6 O) 2.19 -0.27 0.01", "Ga 69 (4 O) 2.29 0.34 -0.02", "Ga 57 (4 O) 2.70 -0.08 -0.10", "O 104 (In2Ga, was InGa2) 2.72 0.45 0.03", "O 145 (In2Ga, was In3Ga) 2.84 -0.60 -0.27", "O 178 (InGa2, was InGa3) 2.95 -0.39 -0.36", "O 83 (InGa2) 3.05 -0.53 -0.12", "O 80 (InGa2) 3.05 -0.11 -0.09", "Ga 62 (5 O) 3.18 -0.38 -0.17", "O 106 (In3Ga) 3.23 0.35 0.09", "O 84 (In2Ga, was InGa2) 3.35 -0.41 -0.42", "In 5 (5 O) 3.65 -0.08 0.15", "In 22 (5 O, was 6 O) 3.77 -0.01 0.07", "In 34 (5 O, was 6 O) 3.92 0.55 0.19", "O 170 (In2Ga2) 3.95 0.54 0.49", "O 159 (InGa2, was In2Ga2) 3.96 0.24 -0.24"]}, "initial-state_shifts_in_r²SCAN_of_the_cell's_107_O": {"mean_change_from_the_perfect_film_of_the_12_within_4_Å_eV": 0.01, "greatest_eV": {"here": 0.88, "at_the_same_sites_in_the_perfect_film": 0.97}, "number_over_+0.8_eV": {"here": 1, "at_the_same_sites_in_the_perfect_film": 2}}, "rough_addition_to_the_shifts_beside_the_defect_if_it_were_alone,_with_no_background_or_free_carriers,_as_a_point_charge_in_the_film's_calculated_static_permittivity_eV": 0.4, "mean_seconds_for_one_hole_on_16_vCPUs,_with_the_last_two_starting_from_r²SCAN's_orbitals": {"the start in PBEsol": 276, "r²SCAN": 428, "LAK": 632, "HSE06": 2522}, "run_times": ["r²SCAN ground state, with core levels and field gradients, in VASP, 2 runs (179 to 180 atoms): 757 to 832 s each on 16 vCPUs (AMD EPYC, Intel Xeon).", "single points with a core hole in r²SCAN, then LAK, then HSE06, in VASP, 2 runs (179 atoms): 3,113 to 4,605 s each on 16 vCPUs (AMD EPYC).", "LAK ground state, with core levels and field gradients, in VASP (179 atoms): 781 s on 16 vCPUs (AMD EPYC).", "HSE06 ground state, with core levels and field gradients, in VASP (179 atoms): 3,970 s on 16 vCPUs (AMD EPYC)."]}